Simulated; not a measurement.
{"formula": "Rb2AlPu3O12", "space_group": "C2/m", "property": "Bader charges", "method": {"name": "r²SCAN+U (U = 1 eV on Pu), with Bader's analysis of the density", "program": "our DFT code", "known_error": "In our tests on over 100 crystals, our DFT code's and VASP's mean charges of an element differed by 0.01 e in the median, and by about 0.3 e at most, in perchlorates, where our DFT code's match a calculation with all the electrons."}, "notes": ["Sites are numbered by element in the order of the structure's list, and are given only where an element's atoms differ by 0.05 e or more.", "A Bader charge is not an oxidation state: in a salt it's usually smaller, and in an alloy it also counts how the atoms share the space.", "Our own script averages the atoms' charges, and gives any maximum of the density on a bond between two like atoms of a non-metal or metalloid to those atoms.", "The values leave out spin–orbit coupling.", "The remaining notes are on the crystal's structure and ground state.", "With spin–orbit coupling a gap in r²SCAN+U is usually too narrow, so it needn't be nearer the real one than the gap without.", "r²SCAN+U can choose the wrong magnetic order, or give one to a crystal that really has none.", "With a U, an order of the f orbitals can distort a crystal far more than it really does."], "caution": "The crystal's structure or ground state is in some doubt; see the notes after the results.", "values": {"mean_charges_e": {"Rb": 0.92, "Al": 2.6, "Pu": 2.76, "O": -1.06}, "charges_of_unlike_sites_e": {"Pu1": 2.8, "Pu2": 2.73, "O1": -1.11, "O2": -1.05, "O3": -1.06, "O4": -1.03}, "mean_basin_volumes_Å3": {"Rb": 30.2, "Al": 3.2, "Pu": 13.6, "O": 15.8}}, "structure": {"cell": {"a": 12.086, "b": 7.772, "c": 7.271, "beta": 119.87}, "sites": [["Rb", "4i", 0.3609, 0, 0.6125], ["Al", "2a", 0, 0, 0], ["Pu", "2c", 0, 0, 0.5], ["Pu", "4e", 0.25, 0.25, 0], ["O", "4i", 0.053, 0, 0.2882], ["O", "4i", 0.3278, 0, 0.0664], ["O", "8j", 0.1225, 0.1765, 0.0588], ["O", "8j", 0.1315, 0.1841, 0.6616]], "relaxed_in": "r²SCAN+U (U = 1 eV on Pu)", "starting_structure": "a calculated one from the Alexandria database"}, "ground_state": {"method": "r²SCAN+U", "program": "our DFT code", "energy_above_hull_meV_per_atom": 115, "magnetic_order": "antiferromagnetic"}, "notes_on_the_results": {"notes": ["The remaining notes are on the crystal's structure and ground state.", "The crystal's relaxation began in space group R-3m with 18 atoms in the primitive cell, and didn't keep that symmetry.", "The ground state's moments on plutonium are the spins alone, without the orbital moments that spin–orbit coupling brings. The real moments on plutonium, and their order, may be quite different, or they may vanish.", "The ground state's band edges weren't searched for again with spin–orbit coupling, so its gap with that may be too wide."]}, "run_times": {"this_property": ["Our DFT code, r²SCAN+U single point with Bader charges (36 atoms, 72 k-points, spin-polarised): 2.9 min on 16 vCPUs (Intel Xeon)."]}}